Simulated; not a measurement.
{"material": "amorphous SiO₂/largely crystalline HfO₂ with an oxide layer of 75% Nb and 25% Mo", "family": "dipole layers between amorphous silica and largely crystalline hafnia", "design": {"dopant": "Mo", "codopant": "Nb", "share": 75}, "added_cations_1e14_per_cm2": {"Mo": 1.81, "Nb": 5.44}, "method": "Learned potentials made this structure. NEP89 quenched the two films, and PET-MAD relaxed them, and then, with every mass set to 25 u, melted the middle of the stack at 5000 K, held it at 3200 K for 4.5 ps, cooled it to 1400 K in 9 ps and then to 100 K, and relaxed it. r²SCAN at 500 eV (PAW, Γ point, dipole correction) then relaxed it for up to 12 steps, towards 0.12 eV/Å. Atoms tagged 0 stayed where the potentials put them, and those tagged 2 moved as one body. The undoped stacks' and crystalline oxides' values were calculated beforehand in the DFT code, with the same PAW files. A threshold shift is the vacuum step of a blank, which is the same stack with a layer of HfO₂, less this stack's.", "check_against_measurements": "This method missed its check: for six elements, differences between mean shifts were 0.32 V off, where 0.25 was allowed and predicting no change gives 0.44. That supports a large change's direction, and not its size. The other quantities are unchecked. No measured shift was compared for Mo. No measured shift was compared for Nb.", "limits": "There is no silicon channel, gate metal or fixed charge, and the layer was put at the interface by hand. The potentials have no explicit long-range electrostatics. PET-MAD's energies favour large dipoles more than r²SCAN's do, so it probably exaggerates differences between layers. The slab's free faces can set its gap. The melt's height is fixed by an assumed volume for each oxide, which the added thickness mostly repeats.", "note": "This is one small glass. Its step scatters from glass to glass by 0.6 to 1.2 V, depending on the layer, so only the mean of many is a prediction. A state's shares are as the DFT code divides it among the atoms, and another division would give other shares.", "zero_of_the_shifts": "The blank only adds HfO₂ to HfO₂, which should shift nothing, yet its vacuum step lies 0.26 ± 0.05 V from that of the stack with no layer, for an unknown cause. So the zero of these shifts is unsure by about that much, and those from the blank were mostly more negative than the measured ones. This layer's mean shift is negative from the blank and positive from the stack with no layer, so the calculation doesn't show which way it moves a threshold.", "threshold_shift_of_all_cells_V": {"mean": -0.178, "standard_error": 0.065, "cells": 124, "mean_from_the_stack_with_no_layer": 0.084}, "r2SCAN": {"vacuum_step_hafnia_less_silica_eV": -1.701, "slab_gap_eV": 2.701, "highest_filled_state_shares": {"O": 0.94, "Si": 0.0, "Hf": 0.06, "Nb": 0.0, "Mo": 0.0}, "lowest_empty_state_shares": {"O": 0.34, "Si": 0.0, "Hf": 0.01, "Nb": 0.47, "Mo": 0.18}, "threshold_shift_V": 0.611, "largest_force_left_eV_per_angstrom": 0.067, "dopants": {"Mo": {"effective_coordination_number": 3.99, "oxygen_bond_angstrom": 1.782, "share_of_its_oxygens_on_Si": 0.0, "share_of_its_oxygens_on_Hf": 0.22}, "Nb": {"effective_coordination_number": 4.76, "oxygen_bond_angstrom": 1.927, "share_of_its_oxygens_on_Si": 0.28, "share_of_its_oxygens_on_Hf": 0.4}}, "Si_O_Si_bridges": 44, "oxygens_on_one_Si": 8, "O_O_bonds": 0}, "structure_from_the_learned_potentials": {"cell_angstrom": [10.5, 10.5, 30.0], "elements": "O O O Si O O Si Si O O O O O O Si O O Si Si O O O Si O O Si Si Si Si O O O Si Si O O O O O O O O O Si O Si O O O O O O Si Si Si O Si O Si O Si O O Si O Si Si O O O O O O O Hf Hf O O O Hf O O O Hf O Hf Hf O O O O Hf O Hf O O Hf O Hf O Hf O O Hf O Hf O O O O O O Hf O O O O Hf Hf Hf O O O O O Hf O Hf O O O Hf Hf Hf O O Hf O Hf O O O O O O O O O Nb O O Nb O O O Nb O O Mo O O O Mo O O O O Nb O Nb Nb O O", "tags": "01010100010011000111100111110000001010000111001100110011100000001111001121211112211112222111111121111222212212222111221122211112121121122122112111111111111111111111111111111", "positions_angstrom": [[1.491, 1.993, 8.708], [2.191, 4.326, 9.9], [9.067, 2.102, 5.202], [3.045, 1.203, 11.252], [9.126, 8.83, 7.359], [10.375, 9.146, 18.53], [10.117, 4.784, 8.083], [3.852, 3.66, 6.371], [1.049, 8.034, 7.426], [4.757, 8.584, 10.144], [8.272, 7.332, 5.359], [5.706, 0.946, 7.929], [7.638, 1.987, 9.783], [10.145, 1.48, 10.461], [5.2, 6.271, 6.985], [8.322, 10.027, 5.164], [3.523, 3.583, 7.931], [0.828, 0.83, 9.614], [2.259, 5.594, 10.879], [0.812, 5.488, 11.649], [7.271, 7.641, 10.339], [2.605, 4.09, 5.458], [10.39, 8.672, 8.362], [4.595, 6.847, 13.503], [8.922, 6.22, 11.583], [8.749, 2.059, 11.005], [6.298, 8.93, 10.456], [9.836, 4.948, 11.21], [1.323, 4.971, 5.833], [8.034, 4.657, 5.556], [4.728, 7.453, 5.979], [4.507, 6.543, 8.433], [7.152, 0.854, 8.68], [3.943, 8.838, 6.275], [2.608, 7.016, 10.061], [4.949, 4.838, 6.281], [9.954, 4.725, 9.627], [9.481, 3.463, 7.379], [6.614, 1.457, 5.483], [8.233, 0.871, 7.461], [0.058, 4.29, 5.093], [7.037, 9.958, 9.446], [2.177, 0.284, 14.661], [3.764, 7.79, 9.128], [1.112, 4.947, 7.461], [1.286, 8.006, 5.814], [8.254, 1.045, 12.172], [3.687, 2.15, 10.116], [4.82, 10.1, 5.848], [6.773, 6.34, 7.246], [5.426, 0.161, 17.008], [9.929, 7.886, 9.712], [9.26, 3.594, 5.762], [5.319, 1.043, 6.338], [2.701, 3.016, 9.147], [0.327, 10.164, 8.684], [1.778, 9.644, 15.749], [9.29, 6.03, 7.444], [9.034, 8.709, 5.735], [0.013, 8.662, 5.085], [8.076, 6.075, 6.362], [2.578, 8.879, 5.425], [1.52, 6.485, 5.336], [8.101, 0.973, 5.838], [6.448, 9.569, 11.941], [7.888, 10.006, 12.565], [8.8, 7.678, 10.891], [8.957, 8.92, 11.956], [3.565, 8.89, 7.854], [4.25, 2.17, 5.942], [1.984, 0.194, 10.574], [2.253, 2.118, 12.37], [6.844, 5.465, 24.208], [7.427, 4.282, 21.04], [4.132, 5.702, 24.308], [4.64, 9.073, 20.745], [0.06, 1.564, 18.676], [3.269, 9.451, 22.216], [2.44, 2.141, 18.672], [4.248, 1.799, 24.348], [8.156, 0.35, 24.35], [9.93, 3.57, 20.187], [2.596, 6.72, 21.411], [6.472, 6.977, 18.711], [5.741, 0.269, 20.83], [6.913, 7.392, 23.522], [1.35, 3.658, 22.739], [5.21, 7.415, 24.741], [10.43, 3.582, 24.327], [3.098, 7.274, 18.026], [8.395, 7.467, 17.174], [9.168, 5.58, 20.597], [10.45, 7.228, 21.15], [6.572, 0.473, 18.842], [8.185, 1.459, 22.016], [2.788, 8.369, 15.721], [9.506, 9.172, 24.143], [2.381, 3.924, 20.717], [4.037, 9.03, 17.497], [5.015, 3.709, 20.872], [9.313, 1.597, 20.315], [7.972, 8.15, 24.915], [8.259, 6.275, 22.377], [9.122, 5.202, 23.902], [5.639, 2.048, 22.915], [0.855, 3.538, 18.71], [2.662, 2.208, 23.266], [4.842, 5.489, 22.493], [4.185, 5.917, 15.74], [2.278, 5.114, 23.745], [2.927, 0.091, 24.507], [8.431, 9.106, 22.433], [6.334, 3.97, 22.76], [0.406, 6.636, 16.534], [2.224, 4.73, 17.613], [5.772, 9.008, 18.896], [10.205, 6.862, 24.388], [4.121, 9.029, 23.977], [3.952, 5.603, 20.629], [3.671, 2.316, 20.21], [4.579, 3.749, 24.822], [5.44, 0.11, 24.468], [7.967, 3.389, 23.806], [7.77, 2.174, 19.066], [0.228, 10.375, 20.791], [9.407, 8.785, 20.605], [7.064, 7.071, 14.617], [9.333, 1.894, 23.685], [5.277, 7.189, 20.486], [0.154, 0.444, 24.295], [10.43, 5.621, 18.908], [6.45, 3.743, 19.252], [6.776, 0.209, 22.842], [1.527, 0.25, 19.156], [5.77, 4.305, 14.245], [2.825, 7.442, 24.203], [1.635, 0.312, 22.774], [2.48, 0.942, 20.934], [1.242, 6.919, 22.996], [5.746, 8.863, 22.574], [0.246, 1.976, 22.183], [10.443, 5.083, 22.304], [0.784, 8.888, 23.111], [8.098, 7.374, 19.913], [9.092, 3.544, 11.657], [2.215, 10.248, 17.2], [5.208, 5.367, 18.891], [7.842, 5.246, 18.54], [6.486, 0.328, 15.384], [7.764, 9.996, 14.188], [1.999, 5.692, 14.601], [9.502, 5.546, 17.251], [5.149, 1.313, 14.549], [5.335, 9.226, 14.848], [7.512, 2.046, 15.265], [3.567, 5.135, 13.939], [6.097, 3.676, 17.018], [5.551, 7.608, 16.917], [5.468, 7.431, 14.966], [8.245, 10.309, 19.785], [7.943, 10.305, 16.978], [3.327, 5.227, 12.046], [6.884, 3.744, 15.482], [4.104, 0.573, 12.292], [8.199, 4.916, 15.712], [10.194, 3.847, 17.074], [3.308, 3.273, 14.475], [9.338, 9.043, 17.012], [0.173, 9.376, 15.675], [2.379, 6.242, 16.638], [3.341, 1.513, 13.852], [3.309, 9.605, 19.314], [5.228, 2.051, 18.946]]}, "structure_after_r2SCAN": {"cell_angstrom": [10.5, 10.5, 30.0], "elements": "O O O Si O O Si Si O O O O O O Si O O Si Si O O O Si O O Si Si Si Si O O O Si Si O O O O O O O O O Si O Si O O O O O O Si Si Si O Si O Si O Si O O Si O Si Si O O O O O O O Hf Hf O O O Hf O O O Hf O Hf Hf O O O O Hf O Hf O O Hf O Hf O Hf O O Hf O Hf O O O O O O Hf O O O O Hf Hf Hf O O O O O Hf O Hf O O O Hf Hf Hf O O Hf O Hf O O O O O O O O O Nb O O Nb O O O Nb O O Mo O O O Mo O O O O Nb O Nb Nb O O", "tags": "01010100010011000111100111110000001010000111001100110011100000001111001121211112211112222111111121111222212212222111221122211112121121122122112111111111111111111111111111111", "positions_angstrom": [[1.491, 1.993, 8.708], [2.301, 4.332, 9.974], [9.067, 2.102, 5.202], [3.078, 1.268, 11.3], [9.126, 8.83, 7.359], [10.6, 9.494, 18.659], [10.117, 4.784, 8.083], [3.852, 3.66, 6.371], [1.049, 8.034, 7.426], [4.788, 8.594, 10.144], [8.272, 7.332, 5.359], [5.706, 0.946, 7.929], [7.622, 2.026, 9.752], [10.119, 1.506, 10.426], [5.2, 6.271, 6.985], [8.322, 10.027, 5.164], [3.523, 3.583, 7.931], [0.835, 0.844, 9.642], [2.315, 5.626, 10.928], [0.858, 5.473, 11.671], [7.292, 7.664, 10.389], [2.605, 4.09, 5.458], [10.39, 8.672, 8.362], [4.852, 7.057, 13.584], [8.982, 6.256, 11.612], [8.735, 2.103, 10.968], [6.316, 8.95, 10.502], [9.874, 4.974, 11.217], [1.323, 4.971, 5.833], [8.034, 4.657, 5.556], [4.728, 7.453, 5.979], [4.507, 6.543, 8.433], [7.152, 0.854, 8.68], [3.943, 8.838, 6.275], [2.626, 7.037, 10.07], [4.949, 4.838, 6.281], [10.002, 4.76, 9.632], [9.481, 3.463, 7.379], [6.614, 1.457, 5.483], [8.233, 0.871, 7.461], [0.058, 4.29, 5.093], [7.051, 9.981, 9.488], [2.449, 0.568, 14.801], [3.783, 7.801, 9.133], [1.112, 4.947, 7.461], [1.286, 8.006, 5.814], [8.237, 1.097, 12.133], [3.708, 2.128, 10.092], [4.82, 10.1, 5.848], [6.773, 6.34, 7.246], [5.67, 0.487, 17.072], [9.929, 7.893, 9.716], [9.26, 3.594, 5.762], [5.319, 1.043, 6.338], [2.714, 3.018, 9.156], [0.372, 10.144, 8.728], [2.016, 9.934, 15.878], [9.29, 6.03, 7.444], [9.034, 8.709, 5.735], [0.013, 8.662, 5.085], [8.076, 6.075, 6.362], [2.578, 8.879, 5.425], [1.52, 6.485, 5.336], [8.101, 0.973, 5.838], [6.477, 9.582, 11.995], [7.922, 10.068, 12.578], [8.827, 7.711, 10.919], [8.983, 8.966, 11.975], [3.565, 8.89, 7.854], [4.25, 2.17, 5.942], [1.952, 0.282, 10.69], [2.397, 2.271, 12.416], [7.081, 5.824, 24.342], [7.677, 4.632, 21.181], [4.369, 6.061, 24.442], [4.88, 9.43, 20.879], [0.339, 1.925, 18.852], [3.506, 9.799, 22.351], [2.726, 2.455, 18.803], [4.486, 2.158, 24.481], [8.393, 0.709, 24.484], [10.178, 3.921, 20.338], [2.846, 7.056, 21.547], [6.723, 7.319, 18.837], [5.952, 0.646, 20.946], [7.15, 7.751, 23.656], [1.587, 4.017, 22.873], [5.447, 7.774, 24.875], [10.667, 3.941, 24.461], [3.374, 7.588, 18.165], [8.666, 7.757, 17.301], [9.413, 5.928, 20.736], [10.684, 7.587, 21.298], [6.828, 0.817, 18.94], [8.425, 1.816, 22.154], [3.009, 8.646, 15.855], [9.743, 9.532, 24.277], [2.624, 4.252, 20.826], [4.285, 9.338, 17.616], [5.261, 4.052, 21.009], [9.558, 1.948, 20.45], [8.21, 8.509, 25.048], [8.496, 6.634, 22.511], [9.359, 5.561, 24.036], [5.876, 2.408, 23.048], [1.155, 3.881, 18.906], [2.9, 2.568, 23.4], [5.079, 5.848, 22.627], [4.429, 6.193, 15.847], [2.515, 5.474, 23.879], [3.164, 0.45, 24.641], [8.668, 9.465, 22.567], [6.571, 4.33, 22.894], [0.691, 6.927, 16.67], [2.52, 5.058, 17.791], [6.022, 9.354, 19.017], [10.442, 7.221, 24.522], [4.358, 9.388, 24.111], [4.196, 5.948, 20.752], [3.953, 2.627, 20.343], [4.816, 4.108, 24.956], [5.677, 0.469, 24.602], [8.204, 3.748, 23.94], [8.024, 2.516, 19.194], [0.469, 10.721, 20.927], [9.642, 9.135, 20.735], [7.285, 7.332, 14.78], [9.57, 2.253, 23.818], [5.507, 7.543, 20.604], [0.391, 0.803, 24.429], [10.702, 5.985, 19.068], [6.711, 4.084, 19.39], [7.013, 0.568, 22.976], [1.784, 0.585, 19.29], [6.047, 4.603, 14.385], [3.062, 7.801, 24.337], [1.872, 0.672, 22.908], [2.729, 1.281, 21.07], [1.479, 7.279, 23.13], [5.984, 9.222, 22.708], [0.488, 2.332, 22.324], [10.682, 5.44, 22.438], [1.021, 9.248, 23.244], [8.346, 7.72, 20.036], [9.098, 3.577, 11.631], [2.441, 10.538, 17.332], [5.482, 5.705, 19.026], [8.122, 5.568, 18.681], [6.7, 0.59, 15.43], [7.888, 10.161, 14.21], [2.242, 5.914, 14.748], [9.78, 5.853, 17.408], [5.429, 1.494, 14.442], [5.498, 9.464, 14.993], [7.704, 2.309, 15.4], [3.79, 5.403, 14.011], [6.387, 4.041, 17.15], [5.802, 7.907, 17.046], [5.676, 7.678, 15.09], [8.474, 10.661, 19.917], [8.188, 10.582, 17.065], [3.387, 5.428, 12.135], [7.166, 4.05, 15.611], [4.178, 0.656, 12.308], [8.526, 5.171, 15.826], [10.494, 4.165, 17.258], [3.611, 3.503, 14.428], [9.591, 9.344, 17.126], [0.415, 9.672, 15.784], [2.647, 6.545, 16.773], [3.57, 1.725, 13.854], [3.575, 9.96, 19.425], [5.491, 2.399, 19.047]]}, "run_times": ["melt and quench of 2 cells with the learned potential PET-MAD, 64 runs (173 atoms): 2,499 to 8,274 s each on 4 vCPUs (AMD EPYC, Intel Xeon).", "r²SCAN relaxation, 127 runs (173 atoms): 129 to 1,338 s each on 16 vCPUs (AMD EPYC, Intel Xeon).", "HSE06 single point, 4 runs (173 atoms): 445 to 1,099 s each on 16 vCPUs (AMD EPYC, Intel Xeon)."]}